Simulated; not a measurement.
{"formula": "AgNb3O8", "space_group": "Ibam", "property": "self-trapping of a carrier as a small polaron", "of": {"carrier": "electron"}, "method": {"name": "r²SCAN supercell at one k-point, searched from several distortions in PBEsol, with the carrier's self-interaction avoided by taking its energy from an orbital of the distorted, neutral cell and its forces from a run with a twentieth of it, and corrected for the cell's size", "program": "VASP 6.6.1, with our DFT code for the permittivities, and pydefect 0.10.1 for the correction", "known_error": "In 34 cases in oxides and halides, of which only three were free holes, it agreed with measurement on whether a carrier traps itself."}, "notes": ["A starting distortion around a single atom was calculated for Nb, and for no other element.", "Only a few of the crystal's bonds and sites were distorted, so a trap elsewhere isn't ruled out.", "The remaining notes are on the crystal's structure and ground state.", "The measured crystal that matches it was made under high pressure, and may be only metastable at normal pressure.", "A real form can lie above another if it is made at high pressure or temperature. DFT can also misrank two forms, as r²SCAN puts rutile above anatase, and hcp Co above bcc.", "r²SCAN puts Cu's and Ag's filled d levels too high, so such a compound's gap is typically 0.8 to 1.5 eV too narrow, and can close."], "caution": "Some of these results are doubtful; see the notes after them.", "values": {"trapping_energy_eV": 0.0}, "structure": {"cell": {"a": 7.399, "b": 10.355, "c": 7.049}, "sites": [["Ag", "4a", 0, 0, 0.25], ["Nb", "4b", 0.5, 0, 0.25], ["Nb", "8j", 0.245, 0.2338, 0], ["O", "8j", 0.0125, 0.1682, 0], ["O", "8j", 0.1094, 0.5746, 0], ["O", "16k", 0.1925, 0.3581, 0.1994]], "relaxed_in": "r²SCAN", "starting_structure": "a measured one from the Crystallography Open Database"}, "ground_state": {"method": "r²SCAN", "program": "our DFT code", "energy_above_hull_meV_per_atom": 9, "magnetic_order": "none"}, "notes_on_the_results": {"notes": ["The supercell has 96 atoms, and its images lie 10.2 Å apart. In that cell, at one k-point, VASP relaxed three starting distortions with PBEsol, in which none bound the electron, and then the likeliest of them with r²SCAN. In r²SCAN, at that k-point, the undistorted cell's lowest empty orbital is 89% on Nb and 9% on O, counting only what lies within spheres about the atoms, which would miss much of it if it is s-like.", "No self-trapped electron was found. Held on a single Nb (one with 7 O neighbours), it costs 0.05 eV more than a free electron at the conduction-band bottom, and is on the verge of spreading out. So the trapping energy is given as 0, though that cost is within this method's error. A large polaron, wider than the cell, isn't ruled out.", "The remaining notes are on the crystal's structure and ground state.", "The crystal lies 9 meV per atom above another structure of this formula, one built by analogy with a form of AgTa₃O₈, in space group P2_1/c."]}, "run_times": {"this_property": ["Our DFT code, r²SCAN single point (24 atoms, 45 k-points): 9 s on 4 vCPUs (Intel Xeon).", "Our DFT code, r²SCAN DFPT Γ-point phonons, permittivity and Born charges with their ground state (24 atoms, 72 k-points, 192-point k-mesh for the field's response in a reduced basis): 39 min on 16 vCPUs (Intel Xeon).", "pydefect, finite-size charge corrections, 4 runs: 3 to 4 s each on 4 vCPUs (AMD EPYC), summing to 14 s."]}}